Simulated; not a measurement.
{"formula": "Pt3Sn2Sb", "space_group": "Cmcm", "property": "electric field gradients and quadrupole couplings", "method": {"name": "r²SCAN", "program": "dft", "known_error": "These runs use's own PAW data, which differ from the ground state's."}, "notes": ["The gradients are for atoms at rest. Vzz is the tensor's principal value of largest size. A site's number counts its element's sites in the structure's order.", "Spin–orbit coupling is left out, which can move the gradients at and beside Pt, Sn and Sb. In our tests it moved some heavy elements' by next to nothing, and Bi's in Bi₂Se₃ by over half."], "caution": "Some of these results are doubtful; see the notes after them.", "structure": {"cell": {"a": 12.417, "b": 7.212, "c": 5.478}, "sites": [["Pt", "4a", 0, 0, 0], ["Pt", "8e", 0.3343, 0, 0], ["Sn", "8g", 0.1686, 0.166, 0.25], ["Sb", "4c", 0, 0.672, 0.25]], "relaxed_in": "r²SCAN", "starting_structure": "a calculated one from the Alexandria database"}, "values": {"sites": {"Pt1": {"Vzz_1e21_V_per_m2": -14.2, "asymmetry": 0.09, "Vzz_axis": "towards a neighbouring Pt"}, "Pt2": {"Vzz_1e21_V_per_m2": -14.0, "asymmetry": 0.0, "Vzz_axis": "towards a neighbouring Pt"}, "Sn": {"Vzz_1e21_V_per_m2": 7.43, "asymmetry": 0.13}, "Sb": {"Vzz_1e21_V_per_m2": null}}}, "ground_state": {"method": "r²SCAN", "program": "dft", "energy_above_hull_meV_per_atom": 1, "magnetic_order": "none"}, "notes_on_the_results": {"notes": ["In 10²¹ V/m², Vzz comes out as +0.89 (asymmetry 0.65) at Sb. That isn't given as a value, since it changes much with the k-points.", "At Pt1, a coarser mesh of k-points changes the gradient by 8%.", "By Löwdin's projections in the DFT code, Pt1's d orbitals hold 9.05 electrons, and dxy + dx²−y² − (dxz + dyz)/2 − dz² is +0.07, with z along the axis of Vzz; Pt2's d orbitals hold 9.05 electrons, and dxy + dx²−y² − (dxz + dyz)/2 − dz² is +0.08, with z along the axis of Vzz. These counts move charge from anions to cations, so they compare only between sites with like neighbours, and to about 0.03 electron. A positive imbalance makes Vzz more positive, but uneven p orbitals, which aren't counted, often outweigh it.", "The gradient at Pt1 and Pt2 is what is left of large parts that cancel.", "At Sn, a coarser mesh of k-points may change the gradient by up to a quarter, or by 0.04 × 10²¹ V/m² where it is small.", "We haven't compared a gradient at Pt1 and Pt2 with measurement, so the known error doesn't cover it."]}, "run_times": {"this_property": ["r²SCAN single point with electric field gradients (12 atoms, 864 k-points): 44 s on 4 vCPUs (AMD EPYC).", "r²SCAN single point with electric field gradients on a coarser k-mesh as a check (12 atoms, 360 k-points): 41 s on 4 vCPUs (Intel Xeon).", "r²SCAN single point (12 atoms, 360 k-points): 14 s on 16 vCPUs (AMD EPYC).", "Together these used 9.4 vCPU-minutes."]}}